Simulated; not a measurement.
{"formula": "RbCoHfS3", "space_group": "P2_1/m", "property": "relaxed structure and formation energy", "method": {"name": "r²SCAN", "program": "dft", "known_error": "On compounds other than oxides and halides in our tests, it missed measured formation enthalpies by 0.06 eV per atom and volumes by 1.6% on average. Its competing phases and elements may have used any of our builds. Put on one zero, their energies agreed within 0.13 meV per atom in nine of ten, but about one magnetic run in fifty ended in another state."}, "notes": ["A learned potential took the relaxation's first steps, and DFT finished it. No distortion of lower symmetry was looked for, except any that an order of spins or orbitals brings, so the crystal may be unstable against one.", "The values with spin–orbit coupling rest on a further run, with no atom moved and the spins started along c. All the others leave it out.", "The hull is built from a list of measured and predicted phases of these elements, in the same method. Most of those were relaxed by a learned potential and then loosely by DFT, which in a few left the potential's cell as it was.", "In our tests the cohesive energies of 22 transition metals missed by 0.4 eV per atom on average, and a compound carries its elements' errors in proportion.", "A label such as S1 counts that element's sites, in the structure's order.", "Our list of phases has no other structure of this formula, so none was compared.", "r²SCAN's large moments can open a gap in a chalcogenide or pnictide of Fe, Co or Ni that is really a metal, as FeSe is, though a real gap may also be over twice as wide.", "r²SCAN can choose the wrong magnetic order, or give one to a crystal that really has none."], "values": {"formation_energy_eV_per_atom": -1.433, "energy_above_hull_meV_per_atom": 0, "cohesive_energy_eV_per_atom": 4.88, "band_gap_eV": 0.69, "gap_is_direct": false, "least_direct_gap_eV": 0.8, "density_g_per_cm3": 5.0, "volume_Å3_per_atom": 23.19, "magnetic_order": "antiferromagnetic", "kind_of_order_is_decided_in_this_method": true, "net_moment_μB_per_formula_unit": 0.0, "formation_energy_with_spin_orbit_eV_per_atom": -1.431, "band_gap_with_spin_orbit_eV": 0.68, "dimensions_of_bonding": 3, "is_polar": false, "nearest_neighbours_Å": {"Co–S": 2.28, "Hf–S": 2.5, "Rb–S": 3.29}, "neighbours": {"Rb": "7 S (2 at 3.29, 1 at 3.38 and 4 at 3.39 Å)", "Co": "4 S (1 at 2.28, 2 at 2.34 and 1 at 2.35 Å), 2 Co at 2.65 Å and 2 Hf at 2.96 Å [CoS₄ tetrahedron, angles 104 to 111°]", "Hf": "6 S at 2.50 to 2.64 Å and 2 Co at 2.96 Å [HfS₆ octahedron, angles 83 to 98°]", "S1": "1 Co at 2.28 Å, 2 Hf at 2.55 Å and 3 Rb (1 at 3.38 and 2 at 3.39 Å)", "S2": "3 Hf (2 at 2.59 and 1 at 2.64 Å) and 2 Rb at 3.29 Å", "S3": "3 Co (2 at 2.34 and 1 at 2.35 Å), 1 Hf at 2.50 Å and 2 Rb at 3.39 Å"}, "shortest_distances_of_other_pairs_Å": {"Rb–Rb": 3.7, "Hf–Hf": 3.7, "Rb–Co": 3.93}, "lowest_mixture_of_other_formulas": [{"formula": "Rb2HfS3", "space_group": "Pnma", "share_of_atoms": 0.429, "formation_energy_eV_per_atom": -1.734, "structure_is_from": "Alexandria"}, {"formula": "RbHf4S8", "space_group": "R-3m", "share_of_atoms": 0.309, "formation_energy_eV_per_atom": -1.839, "structure_is_from": "Alexandria"}, {"formula": "CoS", "space_group": "F-43m", "share_of_atoms": 0.191, "formation_energy_eV_per_atom": -0.51, "structure_is_from": "our own calculations"}, {"formula": "Co", "share_of_atoms": 0.071}], "energy_above_that_mixture_meV_per_atom": -23}, "structure": {"cell": {"a": 8.775, "b": 3.698, "c": 9.37, "beta": 113.78}, "sites": [["Rb", "2e", 0.2277, 0.25, 0.2511], ["Co", "2e", 0.0798, 0.25, 0.6046], ["Hf", "2e", 0.687, 0.25, 0.1627], ["S", "2e", 0.1249, 0.25, 0.8623], ["S", "2e", 0.5266, 0.25, 0.8564], ["S", "2e", 0.7908, 0.25, 0.4533]], "relaxed_in": "r²SCAN", "before_relaxation": {"source": "a calculated one from the Alexandria database", "space_group": "P2_1/m", "cell": {"a": 8.882, "b": 3.667, "c": 9.374, "beta": 114.79}, "sites": [["Rb", "2e", 0.221, 0.25, 0.247], ["Co", "2e", 0.0843, 0.25, 0.5964], ["Hf", "2e", 0.6864, 0.25, 0.1631], ["S", "2e", 0.1259, 0.25, 0.8566], ["S", "2e", 0.5278, 0.25, 0.8545], ["S", "2e", 0.803, 0.25, 0.4616]]}}, "notes_on_the_results": {"notes": ["Through its 4 S, Co shares edges with 2 Co and 2 Hf, and corners with 2 Co (Co–S–Co 104°) and 1 Hf. Through its 6 S, Hf shares edges with 2 Co and 4 Hf, and a corner with 1 Co. That count leaves out Rb.", "The formation energy is relative to bcc Rb, ferromagnetic fcc Co (lower in r²SCAN than its usual form), hcp Hf and orthorhombic S₈.", "Against the structure on which the magnetic orders were first compared, the lowest one's relaxation shifts atoms by up to 0.10 Å.", "The band gap is indirect, from a point near k = (0, 0.1, 0.06) to the zone-boundary point k = (0, 0, 0.5). The least direct gap lies at the zone-boundary point k = (0, 0, 0.5). Here k is in the reciprocal axes of the conventional cell."]}, "run_times": {"relaxation_and_ground_state": ["The learned potential PET-OMat, first guess at the structure, which DFT may not use (12 atoms): 8 s on 4 vCPUs (AMD EPYC).", "r²SCAN single point, 6 runs (12 atoms): from 14 s (48 k-points, light settings) to 31 s (48 k-points, spin-polarised, light settings) on 4 vCPUs (Intel Xeon), summing to 2.4 min.", "r²SCAN single point, 11 runs (spin-polarised): from 11 s (24 atoms, 24 k-points, light settings) to 42 s (12 atoms, 144 k-points) on 16 vCPUs (Intel Xeon), summing to 4.3 min.", "r²SCAN relaxation, 4 runs (spin-polarised): from 28 s (24 atoms, 36 k-points, 7 steps) to 88 s (24 atoms, 36 k-points, 6 steps) on 16 vCPUs (Intel Xeon), summing to 3.4 min.", "r²SCAN single point with band energies, 4 runs (12 atoms, spin-polarised): from 26 s (48 k-points, bands at 15 k-points) to 55 s (144 k-points, bands at 32 k-points) on 16 vCPUs, summing to 2.7 min.", "r²SCAN+SOC single point with band energies (12 atoms, 48 k-points, bands at 15 k-points): 40 s on 16 vCPUs (Intel Xeon).", "Together these used 3.1 vCPU-hours."]}}